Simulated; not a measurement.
{"formula": "CaLu2O4", "space_group": "Cmcm", "property": "shifts of the vibrations at Γ with pressure", "method": {"name": "harmonic modes at Γ, from force constants by perturbation theory in r²SCAN, in cells with 2% less and more volume, with the shape and atoms relaxed", "program": "The DFT code, with our own scripts for the modes and their slopes", "known_error": "In our tests on 14 insulators without moments, half of 62 measured slopes, all under 10 cm⁻¹ per GPa, were met within 0.4, and nine in ten within 1.1."}, "notes": ["A Grüneisen parameter is −d ln ν/d ln V, and a slope is that times the frequency over the bulk modulus, both at zero pressure and 0 K.", "Under 50 cm⁻¹ neither a Grüneisen parameter nor a slope counts as a value, since a small error in the forces can change them much.", "In our tests, two codes' Grüneisen parameters differed by up to 0.15 for lines above 170 cm⁻¹, and mostly by up to 0.4 for those from 90 to 150, and none under 90 was compared. For a line near 90 cm⁻¹ that pressure softens fast, they were −5.9 and −4.4.", "Polar modes are taken at their transverse frequencies.", "The remaining notes are on the crystal's structure and ground state.", "The gap in r²SCAN is typically 20 to 30% too narrow, by our tests."], "values": {"highest_mode_slope_cm-1_per_GPa": 5.5, "highest_mode_gruneisen_parameter": 1.24, "least_gruneisen_parameter_of_modes_from_50_cm-1": 0.0, "modes": [{"frequency_cm-1": 36, "symmetry": "Au", "allowed_in": "neither Raman nor infrared", "gruneisen_parameter": null, "slope_cm-1_per_GPa": null, "kinetic_energy_and_motion": "Lu 91%"}, {"frequency_cm-1": 53, "symmetry": "B1u", "allowed_in": "infrared", "gruneisen_parameter": 0.0, "slope_cm-1_per_GPa": 0.0, "kinetic_energy_and_motion": "Lu 70%, O 20%"}, {"frequency_cm-1": 87, "symmetry": "B2g", "allowed_in": "Raman", "gruneisen_parameter": 1.5, "slope_cm-1_per_GPa": 0.9, "kinetic_energy_and_motion": "Lu 99%"}, {"frequency_cm-1": 88, "symmetry": "B1g", "allowed_in": "Raman", "gruneisen_parameter": 1.6, "slope_cm-1_per_GPa": 1.0, "kinetic_energy_and_motion": "Lu 97%"}, {"frequency_cm-1": 120, "symmetry": "B3u", "allowed_in": "infrared", "gruneisen_parameter": 2.3, "slope_cm-1_per_GPa": 1.9, "kinetic_energy_and_motion": "Ca 70%, O 15%, Lu 15%"}, {"frequency_cm-1": 124, "symmetry": "B1g", "allowed_in": "Raman", "gruneisen_parameter": 2.5, "slope_cm-1_per_GPa": 2.1, "kinetic_energy_and_motion": "Ca 82%, O 16%"}, {"frequency_cm-1": 124, "symmetry": "B2u", "allowed_in": "infrared", "gruneisen_parameter": 1.5, "slope_cm-1_per_GPa": 1.3, "kinetic_energy_and_motion": "Lu 87%"}, {"frequency_cm-1": 125, "symmetry": "B3g", "allowed_in": "Raman", "gruneisen_parameter": 0.9, "slope_cm-1_per_GPa": 0.8, "kinetic_energy_and_motion": "Lu 96%"}, {"frequency_cm-1": 142, "symmetry": "B1u", "allowed_in": "infrared", "gruneisen_parameter": 3.5, "slope_cm-1_per_GPa": 3.5, "kinetic_energy_and_motion": "Ca 57%, O 22%, Lu 21%"}, {"frequency_cm-1": 142, "symmetry": "Ag", "allowed_in": "Raman", "gruneisen_parameter": 1.4, "slope_cm-1_per_GPa": 1.4, "kinetic_energy_and_motion": "Lu 64%, Ca 28%"}, {"frequency_cm-1": 166, "symmetry": "Ag", "allowed_in": "Raman", "gruneisen_parameter": 1.1, "slope_cm-1_per_GPa": 1.3, "kinetic_energy_and_motion": "Lu 99%"}, {"frequency_cm-1": 193, "symmetry": "B3g", "allowed_in": "Raman", "gruneisen_parameter": 0.85, "slope_cm-1_per_GPa": 1.2, "kinetic_energy_and_motion": "Lu 91%"}, {"frequency_cm-1": 200, "symmetry": "B3g", "allowed_in": "Raman", "gruneisen_parameter": 2.07, "slope_cm-1_per_GPa": 2.9, "kinetic_energy_and_motion": "Ca 86%"}, {"frequency_cm-1": 216, "symmetry": "B2u", "allowed_in": "infrared", "gruneisen_parameter": 1.74, "slope_cm-1_per_GPa": 2.6, "kinetic_energy_and_motion": "Ca 51%, O 45%"}, {"frequency_cm-1": 250, "symmetry": "B1u", "allowed_in": "infrared", "gruneisen_parameter": 1.35, "slope_cm-1_per_GPa": 2.4, "kinetic_energy_and_motion": "O 66%, Ca 18%, Lu 16%"}, {"frequency_cm-1": 274, "symmetry": "B2u", "allowed_in": "infrared", "gruneisen_parameter": 1.41, "slope_cm-1_per_GPa": 2.7, "kinetic_energy_and_motion": "O 66%, Lu 22%; stretches Lu–O"}, {"frequency_cm-1": 275, "symmetry": "B3u", "allowed_in": "infrared", "gruneisen_parameter": 2.68, "slope_cm-1_per_GPa": 5.2, "kinetic_energy_and_motion": "O 80%; stretches Lu–O and Ca–O"}, {"frequency_cm-1": 277, "symmetry": "Au", "allowed_in": "neither Raman nor infrared", "gruneisen_parameter": 2.59, "slope_cm-1_per_GPa": 5.0, "kinetic_energy_and_motion": "O 91%; stretches Lu–O"}, {"frequency_cm-1": 284, "symmetry": "Ag", "allowed_in": "Raman", "gruneisen_parameter": 1.28, "slope_cm-1_per_GPa": 2.6, "kinetic_energy_and_motion": "Ca 67%, Lu 32%"}, {"frequency_cm-1": 306, "symmetry": "B1u", "allowed_in": "infrared", "gruneisen_parameter": 1.9, "slope_cm-1_per_GPa": 4.1, "kinetic_energy_and_motion": "O 89%; stretches Lu–O and Ca–O"}, {"frequency_cm-1": 312, "symmetry": "B1g", "allowed_in": "Raman", "gruneisen_parameter": 1.12, "slope_cm-1_per_GPa": 2.5, "kinetic_energy_and_motion": "O 84%, Ca 16%; stretches Ca–O"}, {"frequency_cm-1": 321, "symmetry": "B3u", "allowed_in": "infrared", "gruneisen_parameter": 1.2, "slope_cm-1_per_GPa": 2.7, "kinetic_energy_and_motion": "O 90%; stretches Ca–O"}, {"frequency_cm-1": 333, "symmetry": "B2u", "allowed_in": "infrared", "gruneisen_parameter": 1.35, "slope_cm-1_per_GPa": 3.2, "kinetic_energy_and_motion": "O 73%, Ca 26%; stretches Ca–O and Lu–O"}, {"frequency_cm-1": 352, "symmetry": "B1u", "allowed_in": "infrared", "gruneisen_parameter": 1.48, "slope_cm-1_per_GPa": 3.7, "kinetic_energy_and_motion": "O 90%; stretches Lu–O"}, {"frequency_cm-1": 377, "symmetry": "Ag", "allowed_in": "Raman", "gruneisen_parameter": 1.55, "slope_cm-1_per_GPa": 4.1, "kinetic_energy_and_motion": "O 93%; stretches Lu–O and Ca–O"}, {"frequency_cm-1": 378, "symmetry": "B2g", "allowed_in": "Raman", "gruneisen_parameter": 1.13, "slope_cm-1_per_GPa": 3.0, "kinetic_energy_and_motion": "O 99%; stretches Lu–O"}, {"frequency_cm-1": 384, "symmetry": "B3g", "allowed_in": "Raman", "gruneisen_parameter": 0.93, "slope_cm-1_per_GPa": 2.5, "kinetic_energy_and_motion": "O 98%; stretches Lu–O"}, {"frequency_cm-1": 384, "symmetry": "B1g", "allowed_in": "Raman", "gruneisen_parameter": 1.16, "slope_cm-1_per_GPa": 3.1, "kinetic_energy_and_motion": "O 99%; stretches Lu–O"}, {"frequency_cm-1": 398, "symmetry": "Au", "allowed_in": "neither Raman nor infrared", "gruneisen_parameter": 1.85, "slope_cm-1_per_GPa": 5.2, "kinetic_energy_and_motion": "O 100%; stretches Lu–O"}, {"frequency_cm-1": 401, "symmetry": "B3u", "allowed_in": "infrared", "gruneisen_parameter": 1.81, "slope_cm-1_per_GPa": 5.1, "kinetic_energy_and_motion": "O 100%; stretches Lu–O"}, {"frequency_cm-1": 418, "symmetry": "B3g", "allowed_in": "Raman", "gruneisen_parameter": 1.38, "slope_cm-1_per_GPa": 4.1, "kinetic_energy_and_motion": "O 99%; stretches Lu–O and Ca–O"}, {"frequency_cm-1": 426, "symmetry": "B2u", "allowed_in": "infrared", "gruneisen_parameter": 1.46, "slope_cm-1_per_GPa": 4.4, "kinetic_energy_and_motion": "O 100%; stretches Lu–O"}, {"frequency_cm-1": 436, "symmetry": "Ag", "allowed_in": "Raman", "gruneisen_parameter": 1.09, "slope_cm-1_per_GPa": 3.3, "kinetic_energy_and_motion": "O 99%; stretches Lu–O"}, {"frequency_cm-1": 477, "symmetry": "B1u", "allowed_in": "infrared", "gruneisen_parameter": 1.35, "slope_cm-1_per_GPa": 4.5, "kinetic_energy_and_motion": "O 98%; stretches Lu–O"}, {"frequency_cm-1": 507, "symmetry": "B2u", "allowed_in": "infrared", "gruneisen_parameter": 1.17, "slope_cm-1_per_GPa": 4.2, "kinetic_energy_and_motion": "O 91%"}, {"frequency_cm-1": 507, "symmetry": "Ag", "allowed_in": "Raman", "gruneisen_parameter": 1.24, "slope_cm-1_per_GPa": 4.4, "kinetic_energy_and_motion": "O 98%; stretches Ca–O and Lu–O"}, {"frequency_cm-1": 565, "symmetry": "B2u", "allowed_in": "infrared", "gruneisen_parameter": 0.99, "slope_cm-1_per_GPa": 3.9, "kinetic_energy_and_motion": "O 99%; stretches Lu–O"}, {"frequency_cm-1": 583, "symmetry": "B1u", "allowed_in": "infrared", "gruneisen_parameter": 1.19, "slope_cm-1_per_GPa": 4.9, "kinetic_energy_and_motion": "O 100%; stretches Lu–O"}, {"frequency_cm-1": 625, "symmetry": "B3g", "allowed_in": "Raman", "gruneisen_parameter": 1.24, "slope_cm-1_per_GPa": 5.5, "kinetic_energy_and_motion": "O 94%; stretches Lu–O"}], "bulk_modulus_GPa": 142, "percent_change_of_axes_for_1_percent_of_volume": {"a": 0.32, "b": 0.28, "c": 0.4}}, "structure": {"cell": {"a": 3.231, "b": 10.742, "c": 10.746}, "sites": [["Ca", "4c", 0, 0.1129, 0.25], ["Lu", "8f", 0, 0.3675, 0.074], ["O", "4a", 0, 0, 0], ["O", "4c", 0, 0.4622, 0.25], ["O", "8f", 0, 0.267, 0.6127]], "relaxed_in": "r²SCAN", "starting_structure": "a guess, made by putting other elements into a known structure and scaling its cell"}, "ground_state": {"method": "r²SCAN", "program": "dft", "energy_above_hull_meV_per_atom": 44, "magnetic_order": "none"}, "notes_on_the_results": {"notes": ["A separate calculation of its harmonic spectrum, by frozen waves, found no imaginary mode at its own wavevectors.", "The remaining notes are on the crystal's structure and ground state.", "Another structure of this formula, a measured one (COD 2002246) in space group Pnma, lies 12 meV per atom below the crystal."]}, "run_times": {"this_property": ["r²SCAN relaxation in a fixed cell, 6 runs (14 atoms, 192 k-points): from 13 s (3 steps) to 18 s (4 steps) on 16 vCPUs (AMD EPYC), summing to 92 s.", "r²SCAN DFPT Γ-point phonons with their ground state, 3 runs (14 atoms, 80 k-points): 54 to 74 s each on 16 vCPUs (Intel Xeon), summing to 3.0 min.", "Together these used 73 vCPU-minutes."]}}